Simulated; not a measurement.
{"property": "migration barrier of a dopant or an impurity", "host": "C", "host_structure": "diamond-cubic", "guest": "Ti", "defect": "interstitial Ti", "charge": 0, "unpaired_electrons": 0, "choice_of_charge": "A rough first look in r²SCAN tried the charges +4, +3, +2, +1 and 0. This one was taken as the lowest of those over part of the gap. It needn't be the stable one at a given Fermi level.", "definition": "The highest point of the lowest path that was found on which the guest can travel without end in at least one direction, counted from the defect's lowest form (a form is a relaxed local minimum), at a fixed charge and spin. As for diffusion in equilibrium, the path needn't pass through that form, though a guest that starts there has to get out of it first. The guest may take a host atom's site while that atom stays beside it (within 3.3 Å for the lowest form, unless the path has a lower one, and about 4.7 Å on the way, or 0.3 Å more in the larger cell). It leaves out the energy to form the defect, and any trapping at others.", "method": "Plane-wave PAW DFT in our DFT code, on the host's r²SCAN lattice, with the supercell fixed and all atoms free. Forms were relaxed from many starts and joined by climbing-image elastic bands, in r²SCAN at 420 eV, in 128 sites with one mean-value k-point. The search then went on from its low forms and hops in 432 sites with the Γ point. In all it took 81 relaxations and 76 bands in r²SCAN. r²SCAN's barrier is from single points on the deciding structures, at 520 eV with one mean-value k-point. HSE06's adds to each of those the change from r²SCAN to HSE06 in the 128-site cell, where both relaxed the forms and the bands. HSE06 had no search of its own. The barrier has no spin polarisation. Single points at 420 eV, with the searches' k-points, then tested the lowest form and the highest saddle against r²SCAN's triplet and, if that lay under 2.5 eV above, against a start with opposite spins. Warnings about magnetism can come from those. There is no zero-point, thermal, spin–orbit or added dispersion term.", "known_errors": "Against measured barriers of interstitials, r²SCAN missed 13 in covalent semiconductors, mostly silicon, by 0.11 eV on average (at worst 0.75 too low); 5 of H, Li and He in TiO₂, SnO₂ and In₂O₃ by 0.42 eV on average (at worst 1.15 too low); and 10 loosely measured ones, most in nitrides, by 0.43 eV on average (at worst 1.15 too low). HSE06 did about as well. None was of a halogen or in HfO₂, ZrO₂ or Al₂O₃, and a measured barrier can include trapping or be along a harder direction. The search can miss a lower form or path. A second one, with other random starts and twice the effort, moved 3 of 97 barriers by over 0.1 eV. VASP, on the same structures, came within 0.02 eV of 18 r²SCAN barriers of closed-shell defects in hosts with a gap, on average, and 0.11 at worst.", "migration_barrier_eV": {"r2SCAN": 1.57, "HSE06": 1.4}, "r2SCAN_barrier_is_for_travel": "in all three dimensions", "directions": {"about": "These are r²SCAN's as relaxed, and those by extent count from form A. Directions and planes are in the conventional cell, and stand for their equivalents, which together may span more dimensions than one path does. All but the lowest had a lighter search, and so are upper bounds.", "r2SCAN_barriers_by_extent_of_travel_eV": {"in all three dimensions": 1.53}}, "path": {"about": "Structures and energies here are r²SCAN's as relaxed, before the final single points, and energies count from form A. A letter stands for all of a form's copies by symmetry, and a hop may be taken either way. Up to five of the lowest forms are listed, with those on the path. Other atoms than those named may lie well off their sites.", "forms": {"A": {"r2SCAN_energy_eV": 0.0, "is": "Ti between the sites. Nearest to the guest are 10 C at 1.81 to 2.07 Å."}, "B": {"r2SCAN_energy_eV": 0.39, "is": "Ti between the sites. Nearest to the guest are 10 C at 1.82 to 2.10 Å."}, "C": {"r2SCAN_energy_eV": 0.5, "is": "Ti 0.8 Å from a site of C, with a displaced C atom 2.0 Å from it. Nearest to the guest are 7 C at 1.82 to 2.11 Å."}, "D": {"r2SCAN_energy_eV": 0.63, "is": "Ti between the sites. Nearest to the guest are 10 C at 1.80 to 2.08 Å."}, "E": {"r2SCAN_energy_eV": 0.95, "is": "Ti 0.5 Å from a site of C, with a displaced C atom 1.9 Å from it. Nearest to the guest are 8 C at 1.81 to 2.20 Å."}}, "hops": [{"hop": 1, "between": ["B", "A"], "largest_moves": "C by 0.6 Å and C by 0.6 Å", "r2SCAN_energies_along_it_eV": [0.39, 0.96, 0.63, 0.45, 0.0]}, {"hop": 2, "between": ["B", "B"], "largest_moves": "Ti by 0.8 Å", "r2SCAN_energies_along_it_eV": [0.39, 0.72, 1.53, 0.73, 0.39], "is_the_highest": true}], "a_sequence_of_hops_that_repeats": [1, 2, 1], "at_the_highest_saddle": "Nearest to the guest are 6 C at 1.85 Å and 2 C at 2.24 Å."}, "r2SCAN_as_relaxed_by_sites_in_the_supercell_eV": {"128": 1.4, "432": 1.53, "128, for the larger cell's form and saddle": 1.6}, "structures": {"about": "The cells are the host's r²SCAN ones. The atoms are those within 4.5 Å of the guest, in Å from it, as r²SCAN relaxed them. The saddle needn't lie beside the lowest form.", "space_group": "Fd-3m (227)", "conventional_cell_ang": [[3.56, 0.0, 0.0], [0.0, 3.56, 0.0], [0.0, 0.0, 3.56]], "supercell_ang": [[0.0, 10.68, 10.68], [10.68, 0.0, 10.68], [10.68, 10.68, 0.0]], "lowest_form": ["Ti 0.00 0.00 0.00", "C 0.63 1.20 1.20", "C -1.20 -0.63 1.20", "C -1.20 1.20 -0.63", "C 1.06 -1.06 -1.06", "C 1.90 -0.14 -0.14", "C 0.14 -1.90 -0.14", "C 0.13 -0.14 -1.90", "C -0.20 0.20 2.05", "C -0.20 2.05 0.20", "C -2.05 0.20 0.20", "C 0.86 -2.63 0.93", "C 2.63 0.93 -0.86", "C 2.63 -0.86 0.93", "C -0.93 -2.63 -0.86", "C 0.86 0.93 -2.63", "C -0.93 -0.86 -2.63", "C 0.78 -0.78 2.77", "C 0.78 2.77 -0.78", "C -2.77 -0.78 -0.78", "C 1.69 -1.69 1.83", "C 1.69 1.83 -1.69", "C -1.83 -1.69 -1.69", "C 1.68 1.91 1.91", "C -1.91 -1.68 1.91", "C -1.91 1.91 -1.68", "C 1.86 -1.86 -1.86", "C -1.05 2.87 1.05", "C -2.87 1.05 1.05", "C -1.05 1.05 2.87", "C -1.93 1.93 1.93", "C 2.67 -0.85 -2.67", "C 2.67 -2.67 -0.85", "C 0.85 -2.67 -2.67", "C 2.57 0.97 2.75", "C -0.98 -2.57 2.75", "C -2.75 -2.57 0.97", "C 2.57 2.75 0.97", "C -2.75 0.98 -2.57", "C -0.97 2.75 -2.57", "C -0.08 -3.47 1.84", "C 3.47 0.08 1.84", "C -1.84 -3.47 0.08", "C 3.47 1.84 0.08", "C -0.08 1.84 -3.47", "C -1.84 0.08 -3.47", "C 3.53 0.06 -1.75", "C 1.75 -3.53 0.06", "C 3.53 -1.75 0.06", "C 1.75 0.06 -3.53", "C -0.06 -3.53 -1.75", "C -0.06 -1.75 -3.53", "C 1.68 0.09 3.65", "C -0.09 -1.68 3.65", "C 1.68 3.65 0.09", "C -3.65 -1.68 0.09", "C -0.09 3.65 -1.68", "C -3.65 0.09 -1.68", "C 0.79 2.81 2.81", "C -2.81 2.81 -0.79", "C -2.81 -0.79 2.81", "C -1.91 3.70 0.11", "C -0.11 1.91 3.70", "C -3.70 0.11 1.91", "C -0.11 3.70 1.91", "C -1.91 0.11 3.70", "C -3.70 1.91 0.11"], "highest_saddle": ["Ti 0.00 0.00 0.00", "C 1.64 0.77 0.38", "C -0.77 0.38 -1.64", "C 0.38 -0.77 1.64", "C -1.64 -0.38 -0.77", "C 0.77 1.64 -0.38", "C -0.38 -1.64 0.77", "C -1.29 1.29 1.29", "C 1.29 -1.29 -1.29", "C 2.28 -0.36 -0.44", "C -2.28 0.44 0.36", "C 0.44 -2.28 -0.36", "C -0.36 2.28 0.44", "C -0.44 0.36 2.28", "C 0.36 -0.44 -2.28", "C 2.35 1.42 1.41", "C 1.42 2.35 -1.41", "C 1.41 -1.42 2.35", "C -1.42 1.41 -2.35", "C -2.35 -1.41 -1.42", "C -1.41 -2.35 1.42", "C 1.31 0.47 -3.12", "C 3.12 -1.31 0.47", "C -1.31 3.12 -0.47", "C 0.47 1.31 3.12", "C -3.12 -0.47 1.31", "C -0.47 -3.12 -1.31", "C 2.24 1.37 -2.25", "C 2.25 -2.24 1.37", "C -2.24 2.25 -1.37", "C 1.37 2.24 2.25", "C -1.37 -2.25 -2.24", "C -2.25 -1.37 2.24", "C 3.15 0.48 -1.36", "C 0.48 3.15 1.36", "C -3.15 1.36 -0.48", "C 1.36 -3.15 0.48", "C -1.36 -0.48 3.15", "C -0.48 -1.36 -3.15", "C 2.20 -2.20 -2.20", "C -2.20 2.20 2.20", "C -0.46 2.26 -3.15", "C 0.46 3.15 -2.26", "C 2.26 -0.46 3.15", "C 3.15 0.46 2.26", "C -2.26 -3.15 0.46", "C -3.15 -2.26 -0.46", "C 2.30 3.20 -0.46", "C 3.20 2.30 0.46", "C 0.46 -2.30 3.20", "C -2.30 0.46 -3.20", "C -0.46 -3.20 2.30", "C -3.20 -0.46 -2.30", "C 0.43 1.35 -4.02", "C -0.43 4.02 -1.35", "C 4.02 -0.43 1.35", "C 1.35 0.43 4.02", "C -4.02 -1.35 0.43", "C -1.35 -4.02 -0.43", "C 4.04 1.37 -0.44", "C 1.37 4.04 0.44", "C -1.37 -0.44 -4.04", "C -0.44 -1.37 4.04", "C -4.04 0.44 -1.37", "C 0.44 -4.04 1.37"]}, "warnings_in_any_run_including_those_set_aside": {"cutoff_below_recommended": "The cutoff of 420 eV is below the recommended 500 eV.", "changed_orbitals": "An atom's p, d or f electrons moved to other orbitals or atoms between two SCF runs.", "neb_electronic_states": "The barrier may be based on energies from two different electronic states.", "neb_end_point": "The last end point has a residual force of 0.415 eV/Å, so the barrier from this end point is underestimated.", "lost_moment": "An atom or the cell lost its initial magnetic moment."}, "run_times": ["a first look at one charge, with several r²SCAN relaxations side by side, in our DFT code (129 atoms): 277 s on 16 vCPUs (AMD EPYC).", "a stretch of the search, which is many r²SCAN relaxations and elastic bands, in our DFT code, 2 runs (129 to 433 atoms): 4,331 to 5,657 s each on 16 vCPUs (AMD EPYC).", "r²SCAN single point, in our DFT code, 2 runs (129 atoms): 11 to 16 s each on 16 vCPUs (AMD EPYC).", "r²SCAN single point, at the higher cutoff and on the finer mesh, in our DFT code, 2 runs (433 atoms): 55 to 63 s each on 16 vCPUs (AMD EPYC).", "relaxations in r²SCAN and then in HSE06, in our DFT code (129 atoms): 58 s on 16 vCPUs (AMD EPYC).", "elastic bands in r²SCAN and then in HSE06, with their ends' relaxations, in our DFT code (129 atoms): 232 s on 16 vCPUs (AMD EPYC).", "HSE06 single point, in our DFT code (129 atoms): 38 s on 16 vCPUs (AMD EPYC).", "r²SCAN single points that test a closed shell against spin-polarised states, in our DFT code (433 atoms): 350 s on 16 vCPUs (AMD EPYC).", "r²SCAN and HSE06 single points that test a closed shell against spin-polarised states, in our DFT code, 2 runs (129 atoms): 229 to 246 s each on 16 vCPUs (AMD EPYC)."]}